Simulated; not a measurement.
{"material": "amorphous SiO₂/largely crystalline HfO₂ with an oxide layer of 75% Dy and 25% Lu", "family": "dipole layers between amorphous silica and largely crystalline hafnia", "design": {"dopant": "Dy", "codopant": "Lu", "share": 25}, "added_cations_1e14_per_cm2": {"Dy": 5.44, "Lu": 1.81}, "method": "Learned potentials made this structure. NEP89 quenched the two films, and PET-MAD relaxed them, and then, with every mass set to 25 u, melted the middle of the stack at 5000 K, held it at 3200 K for 4.5 ps, cooled it to 1400 K in 9 ps and then to 100 K, and relaxed it. r²SCAN in our DFT code at 500 eV (PAW, Γ point, dipole correction) then relaxed it for up to 12 steps, towards 0.12 eV/Å. Atoms tagged 0 stayed where the potentials put them, and those tagged 2 moved as one body. The undoped stacks' and crystalline oxides' values were calculated beforehand in our DFT code, with the same PAW files. A threshold shift is the vacuum step of a blank, which is the same stack with a layer of HfO₂, less this stack's. The learned potential is poor for open 4f shells, so it melted Y in place of Dy, and only the DFT relaxation tells the two apart. There Dy is trivalent, with its 4f electrons held in the core, so their levels are left out of the gap.", "check_against_measurements": "This method missed its check: for six elements, differences between mean shifts were 0.32 V off, where 0.25 was allowed and predicting no change gives 0.44. That supports a large change's direction, and not its size. The other quantities are unchecked. Measured with Dy alone, in other stacks: about −0.25 V from a 1 nm cap, of which an unknown share reached the interface (Van Elshocht et al., Journal of Vacuum Science and Technology B 27, 209, 2009). No measured shift was compared for Lu.", "limits": "There is no silicon channel, gate metal or fixed charge, and the layer was put at the interface by hand. The potentials have no explicit long-range electrostatics. PET-MAD's energies favour large dipoles more than r²SCAN's do, so it probably exaggerates differences between layers. The slab's free faces can set its gap. The melt's height is fixed by an assumed volume for each oxide, which the added thickness mostly repeats.", "note": "This is one small glass. Its step scatters from glass to glass by 0.6 to 1.2 V, depending on the layer, so only the mean of many is a prediction. A state's shares are as our DFT code divides it among the atoms, and another division would give other shares.", "caution": "Some of these results are doubtful; see the notes after them.", "zero_of_the_shifts": "The blank only adds HfO₂ to HfO₂, which should shift nothing, yet its vacuum step lies 0.26 ± 0.05 V from that of the stack with no layer, for an unknown cause. So the zero of these shifts is unsure by about that much, and those from the blank were mostly more negative than the measured ones.", "threshold_shift_of_all_cells_V": {"mean": -0.38, "standard_error": 0.07, "cells": 128, "mean_from_the_stack_with_no_layer": -0.116}, "r2SCAN": {"vacuum_step_hafnia_less_silica_eV": -1.154, "slab_gap_eV": 4.389, "highest_filled_state_shares": {"Si": 0.0, "O": 0.94, "Hf": 0.04, "Lu": 0.0, "Dy": 0.02}, "lowest_empty_state_shares": {"Si": 0.12, "O": 0.66, "Hf": 0.07, "Lu": 0.04, "Dy": 0.12}, "threshold_shift_V": -1.248, "largest_force_left_eV_per_angstrom": 1.398, "dopants": {"Dy": {"effective_coordination_number": 5.3, "oxygen_bond_angstrom": 2.25, "share_of_its_oxygens_on_Si": 0.5, "share_of_its_oxygens_on_Hf": 0.57}, "Lu": {"effective_coordination_number": 4.67, "oxygen_bond_angstrom": 2.183, "share_of_its_oxygens_on_Si": 0.67, "share_of_its_oxygens_on_Hf": 0.33}}, "Si_O_Si_bridges": 41, "oxygens_on_one_Si": 14, "O_O_bonds": 0}, "structure_from_the_learned_potentials": {"cell_angstrom": [10.5, 10.5, 29.0], "elements": "Si O O O O O Si Si Si O O Si O O O O Si O Si O O Si Si O O O Si O O Si O O Si Si O Si O Si O O Si Si Si O O O O O Si O O O O O O O O O Si O O O Si O Si O Si O O O Si O Hf Hf Hf O O O O O O O O O O O O Hf Hf Hf O O Hf Hf Hf O Hf Hf O Hf Hf O O O O O Hf O O O Hf Hf O Hf O O O Hf O Hf O O O O O O O O Hf O O O O O O Hf Hf Hf O Hf O O O O O Lu Dy O O O O O Dy O O O Dy O Dy Lu O Dy O Dy", "tags": "11100010111010010101100000010100011110001100100101010010101101101001010122221122211221111112112221212121112211112111221221111222221221212221112211111111111111111111", "positions_angstrom": [[9.247, 5.624, 11.083], [8.845, 4.868, 9.684], [6.481, 1.937, 16.075], [1.648, 9.165, 5.494], [3.771, 7.743, 5.116], [7.476, 1.032, 5.757], [3.627, 1.093, 14.624], [8.667, 5.42, 8.17], [3.356, 6.4, 15.15], [7.02, 2.089, 13.189], [5.56, 3.467, 11.725], [5.131, 8.196, 5.903], [8.598, 9.63, 11.704], [7.151, 5.95, 8.05], [3.136, 3.356, 7.059], [2.622, 6.406, 13.688], [9.757, 3.975, 6.147], [0.221, 5.037, 11.376], [4.71, 3.02, 7.031], [7.046, 1.291, 10.04], [1.763, 4.445, 9.177], [0.182, 9.459, 6.11], [2.316, 7.725, 5.812], [6.136, 0.165, 7.779], [9.752, 8.157, 5.772], [8.655, 4.036, 7.336], [6.038, 0.501, 6.219], [9.273, 1.768, 12.0], [9.465, 2.635, 5.342], [1.756, 4.814, 10.805], [4.958, 1.707, 6.093], [1.26, 6.576, 5.393], [10.224, 6.617, 5.957], [2.08, 10.394, 12.356], [2.808, 7.517, 16.208], [5.747, 3.062, 13.294], [6.753, 9.615, 16.385], [5.891, 5.716, 7.061], [1.317, 1.88, 8.36], [0.708, 3.971, 6.864], [6.632, 10.453, 9.289], [2.861, 7.262, 12.332], [0.189, 0.71, 8.519], [9.818, 6.382, 7.529], [6.672, 7.722, 11.096], [0.458, 9.828, 7.685], [9.933, 0.17, 5.394], [7.762, 9.227, 9.295], [9.016, 1.282, 6.11], [2.354, 0.724, 13.724], [6.062, 6.858, 5.887], [10.295, 0.35, 10.004], [9.345, 1.273, 7.731], [4.539, 5.926, 7.952], [2.358, 6.318, 11.121], [2.402, 7.455, 7.422], [9.18, 7.234, 10.742], [9.585, 5.311, 5.219], [9.747, 0.329, 11.535], [4.523, 7.582, 12.135], [4.741, 8.423, 7.473], [2.348, 8.762, 12.421], [8.129, 8.469, 10.684], [5.104, 2.772, 8.575], [5.128, 8.299, 10.756], [5.697, 9.625, 5.396], [1.774, 3.389, 7.93], [4.001, 7.714, 9.764], [5.662, 4.224, 6.461], [8.089, 5.111, 12.077], [3.788, 7.325, 8.229], [5.418, 9.815, 10.281], [4.517, 4.553, 23.444], [8.017, 9.806, 23.463], [6.266, 1.889, 22.348], [8.017, 0.774, 22.07], [6.48, 9.815, 19.383], [1.321, 5.052, 18.679], [6.268, 8.511, 23.832], [4.518, 3.3, 21.86], [8.02, 8.555, 21.877], [9.762, 2.14, 20.308], [4.192, 4.957, 18.712], [6.264, 5.7, 23.877], [6.263, 0.455, 23.884], [4.69, 7.469, 18.085], [6.232, 2.01, 20.285], [2.769, 6.416, 18.087], [4.566, 8.874, 19.671], [6.105, 6.06, 18.694], [6.14, 7.419, 20.28], [4.517, 0.773, 22.062], [8.034, 5.339, 15.663], [9.956, 6.235, 18.476], [4.516, 9.807, 23.459], [1.016, 0.774, 22.063], [1.016, 4.555, 23.45], [7.998, 3.003, 19.763], [4.519, 8.553, 21.876], [6.276, 0.656, 17.676], [8.015, 4.553, 23.448], [9.392, 4.39, 19.144], [2.766, 0.457, 23.88], [9.438, 6.45, 16.513], [9.83, 9.958, 19.929], [2.74, 2.514, 20.02], [2.768, 7.143, 22.357], [9.763, 3.261, 23.823], [7.936, 6.864, 18.594], [1.144, 10.043, 17.985], [4.688, 3.322, 19.789], [1.122, 8.896, 19.715], [9.77, 8.514, 23.833], [8.132, 8.646, 19.712], [7.695, 6.982, 14.491], [4.458, 10.082, 17.837], [8.017, 6.029, 22.064], [9.766, 1.892, 22.352], [1.034, 7.496, 18.216], [9.768, 7.144, 22.358], [2.768, 5.702, 23.878], [8.055, 1.568, 18.303], [0.722, 2.122, 18.109], [9.865, 7.343, 20.222], [4.825, 2.233, 18.117], [2.768, 3.262, 23.815], [1.012, 3.301, 21.866], [9.768, 0.456, 23.884], [2.767, 1.89, 22.346], [8.016, 3.301, 21.863], [4.886, 6.862, 14.794], [9.766, 5.702, 23.878], [1.018, 6.026, 22.064], [2.883, 7.388, 20.017], [1.017, 8.552, 21.876], [9.879, 0.478, 18.012], [1.017, 9.808, 23.459], [6.267, 7.144, 22.356], [6.265, 3.259, 23.817], [0.798, 3.347, 19.633], [6.491, 4.453, 19.793], [8.932, 9.09, 17.886], [4.518, 6.026, 22.059], [2.767, 8.514, 23.83], [4.554, 10.308, 14.652], [7.714, 2.865, 11.201], [2.742, 1.008, 18.144], [4.412, 2.435, 13.964], [2.648, 3.656, 11.406], [3.24, 1.732, 16.056], [6.511, 5.049, 16.929], [9.399, 0.32, 15.972], [8.643, 8.708, 15.871], [6.069, 4.378, 14.22], [0.462, 10.32, 12.418], [2.869, 9.99, 19.948], [4.769, 8.757, 16.045], [2.876, 0.581, 11.152], [6.282, 6.291, 13.073], [8.257, 1.84, 14.953], [8.932, 3.725, 15.224], [4.83, 3.484, 16.232], [3.257, 5.088, 16.089], [4.052, 2.312, 10.486]]}, "structure_after_r2SCAN": {"cell_angstrom": [10.5, 10.5, 29.0], "elements": "Si O O O O O Si Si Si O O Si O O O O Si O Si O O Si Si O O O Si O O Si O O Si Si O Si O Si O O Si Si Si O O O O O Si O O O O O O O O O Si O O O Si O Si O Si O O O Si O Hf Hf Hf O O O O O O O O O O O O Hf Hf Hf O O Hf Hf Hf O Hf Hf O Hf Hf O O O O O Hf O O O Hf Hf O Hf O O O Hf O Hf O O O O O O O O Hf O O O O O O Hf Hf Hf O Hf O O O O O Lu Dy O O O O O Dy O O O Dy O Dy Lu O Dy O Dy", "tags": "11100010111010010101100000010100011110001100100101010010101101101001010122221122211221111112112221212121112211112111221221111222221221212221112211111111111111111111", "positions_angstrom": [[9.436, 5.647, 11.025], [8.949, 4.861, 9.662], [7.157, 2.064, 15.835], [1.648, 9.165, 5.494], [3.771, 7.743, 5.116], [7.476, 1.032, 5.757], [4.037, 1.084, 14.39], [8.667, 5.42, 8.17], [3.924, 6.492, 15.118], [7.215, 2.284, 13.037], [5.844, 3.583, 11.425], [5.131, 8.196, 5.903], [8.757, 9.573, 11.674], [7.151, 5.95, 8.05], [3.136, 3.356, 7.059], [3.07, 6.324, 13.738], [9.757, 3.975, 6.147], [0.391, 5.046, 11.325], [4.71, 3.02, 7.031], [7.226, 1.28, 9.986], [1.817, 4.478, 9.145], [0.182, 9.459, 6.11], [2.316, 7.725, 5.812], [6.136, 0.165, 7.779], [9.752, 8.157, 5.772], [8.655, 4.036, 7.336], [6.038, 0.501, 6.219], [9.423, 1.657, 12.182], [9.465, 2.635, 5.342], [1.92, 4.769, 10.769], [4.958, 1.707, 6.093], [1.26, 6.576, 5.393], [10.224, 6.617, 5.957], [2.281, 10.257, 12.504], [3.466, 7.675, 16.132], [5.853, 3.115, 12.992], [7.466, 9.743, 16.134], [5.891, 5.716, 7.061], [1.317, 1.88, 8.36], [0.708, 3.971, 6.864], [6.756, 10.456, 9.247], [3.135, 7.17, 12.362], [0.189, 0.71, 8.519], [9.818, 6.382, 7.529], [6.846, 7.696, 10.977], [0.458, 9.828, 7.685], [9.933, 0.17, 5.394], [7.923, 9.258, 9.218], [9.016, 1.282, 6.11], [2.527, 0.482, 13.957], [6.062, 6.858, 5.887], [10.352, 0.42, 10.035], [9.345, 1.273, 7.731], [4.539, 5.926, 7.952], [2.599, 6.211, 11.179], [2.402, 7.455, 7.422], [9.356, 7.242, 10.621], [9.585, 5.311, 5.219], [9.912, 0.262, 11.582], [4.757, 7.552, 12.092], [4.741, 8.423, 7.473], [2.499, 8.618, 12.535], [8.284, 8.466, 10.591], [5.104, 2.772, 8.575], [5.278, 8.274, 10.702], [5.697, 9.625, 5.396], [1.774, 3.389, 7.93], [4.078, 7.742, 9.756], [5.662, 4.224, 6.461], [8.33, 5.125, 12.058], [3.788, 7.325, 8.229], [5.581, 9.797, 10.251], [5.345, 4.729, 23.259], [8.846, 9.981, 23.278], [7.095, 2.064, 22.163], [8.845, 0.949, 21.885], [7.272, 9.973, 19.18], [2.113, 5.228, 18.579], [7.097, 8.687, 23.647], [5.346, 3.476, 21.674], [8.849, 8.731, 21.692], [10.578, 2.309, 20.123], [5.019, 5.101, 18.55], [7.093, 5.876, 23.692], [7.092, 0.63, 23.699], [5.479, 7.626, 17.916], [7.056, 2.176, 20.104], [3.557, 6.569, 17.987], [5.376, 9.041, 19.489], [6.91, 6.219, 18.5], [6.984, 7.576, 20.082], [5.345, 0.948, 21.877], [8.858, 5.531, 15.54], [10.765, 6.392, 18.301], [5.345, 9.983, 23.274], [1.845, 0.95, 21.878], [1.845, 4.73, 23.265], [8.819, 3.155, 19.572], [5.348, 8.728, 21.691], [7.062, 0.814, 17.442], [8.844, 4.728, 23.263], [10.19, 4.529, 18.893], [3.595, 0.633, 23.695], [10.334, 6.572, 16.31], [10.607, 10.133, 19.692], [3.55, 2.669, 19.814], [3.597, 7.319, 22.172], [10.592, 3.437, 23.638], [8.733, 7.038, 18.312], [1.919, 10.221, 17.768], [5.512, 3.47, 19.622], [1.903, 9.102, 19.538], [10.598, 8.689, 23.648], [8.929, 8.815, 19.506], [8.251, 7.019, 14.37], [5.242, 10.244, 17.632], [8.846, 6.204, 21.879], [10.594, 2.067, 22.167], [1.822, 7.67, 18.111], [10.597, 7.32, 22.173], [3.597, 5.877, 23.692], [8.839, 1.731, 18.097], [1.518, 2.291, 17.897], [10.618, 7.501, 20.038], [5.62, 2.364, 17.951], [3.596, 3.437, 23.63], [1.841, 3.477, 21.681], [10.596, 0.632, 23.699], [3.595, 2.066, 22.161], [8.845, 3.477, 21.678], [5.429, 6.965, 14.702], [10.595, 5.877, 23.693], [1.847, 6.202, 21.878], [3.715, 7.559, 19.884], [1.846, 8.727, 21.691], [10.652, 0.657, 17.72], [1.845, 9.984, 23.274], [7.096, 7.319, 22.171], [7.094, 3.435, 23.632], [1.606, 3.487, 19.44], [7.32, 4.61, 19.583], [9.685, 9.285, 17.648], [5.347, 6.202, 21.874], [3.595, 8.689, 23.645], [5.026, 10.334, 14.409], [7.942, 2.888, 11.095], [3.534, 1.176, 17.942], [4.545, 2.17, 13.196], [2.726, 3.544, 11.337], [4.001, 1.936, 15.784], [7.277, 5.191, 16.712], [10.041, 0.52, 15.711], [9.355, 8.889, 15.647], [5.942, 4.386, 13.981], [0.648, 10.232, 12.416], [3.67, 10.164, 19.731], [5.458, 8.898, 15.873], [3.083, 0.481, 11.34], [6.658, 6.305, 13.043], [8.847, 1.965, 14.502], [9.422, 3.901, 14.746], [5.583, 3.686, 16.146], [3.907, 5.228, 16.115], [4.21, 2.236, 10.567]]}, "notes_on_the_results": {"known_limit": "Where our DFT code holds a lanthanide's 4f shell in the core, it uses pslibrary's PAW files with an added f projector. That projector was set by agreement with VASP, so a repeat in VASP isn't wholly independent. "}, "run_times": ["melt and quench of 2 cells with the learned potential PET-MAD, 64 runs (164 atoms): 1,991 to 6,834 s each on 4 vCPUs (AMD EPYC, Intel Xeon).", "r²SCAN relaxation in our DFT code, 128 runs (164 atoms): 151 to 884 s each on 16 vCPUs (AMD EPYC, Intel Xeon).", "HSE06 single point in our DFT code, 4 runs (164 atoms): 485 to 964 s each on 16 vCPUs (AMD EPYC, Intel Xeon)."]}